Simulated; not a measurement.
{"series": "Added H atoms in amorphous In–Sc oxide (In:Sc = 5:1)", "what_changes": "the site", "about": "These values are gathered from the members' own records, and the series may have further members that aren't given here. A pair of members is compared in the methods that have both. The methods disagree on it if two put it in opposite orders, each by more than any stated margin, and it's otherwise too close to tell if one is within that margin. Signs are counted likewise. A percentage is null where the mean size is within the margin. Agreement between methods doesn't show that they're right.", "quantities": [{"quantity": "the level (+1/−1) from the conduction edge, in eV", "methods_and_checks": ["Plane-wave PAW DFT, in periodic amorphous cells of 52 to 72 metal atoms that a learned potential quenched and r²SCAN relaxed. r²SCAN found the structures, and the hybrids are single points there. DD-PBE0 has 1/ε∞ of exact exchange, and HISS is a double range-separated hybrid. \"HSE06, relaxed\" is no single point, but has each structure converged again in HSE06. At each charge DFT relaxed starting structures about the site, and for a full shell that stayed there a learned potential proposed more. The lowest form at the site was taken, which needn't be the lowest in the cell. Where hops were searched, it then settled, step by step, into any lower minimum that it reaches with its electrons kept, either over less than 0.2 eV or, if that minimum is no hop away, by a way no higher than its lowest hop. Values are for the settled form unless they say otherwise. H was searched throughout one sphere, of radius 3.5 Å about an O, so its forms lie at different places. At +1 it's a hydroxyl. At −1 it was searched as H⁻ on metal, and separately as a hydroxyl beside two electrons that metals trap within 4.2 Å of the H, and a level takes the lower of those in each method unless it says otherwise. That second search mostly began by drawing two metals together as the O between them made way, or by making room for a lone pair on any Sn, Sb or Ge. It had no learned potential, hops or settling, so how fast its form arises is unknown, and charge 0 wasn't started from it. A formation energy has the Fermi level at the conduction edge, counts O from ½O₂ and H from ½H₂ at rest, and has Kumagai and Oba's correction for a charge's images. A level (q/q′) is the Fermi level at which those charges tie. Levels are counted from the same method's conduction edge in the perfect cell, with its atoms at rest, so a negative one is in the gap and a positive one in the band. A site that has no such form, as one that traps nothing, has no value. A random sample of defects was repeated, across some tens of amorphous oxides of In or Sn with various other cations. From each method's conduction edge, 136 levels lay on average 0.53 eV higher in r²SCAN than in the RPA with G₀W₀'s edge, and 0.38 higher in HSE06 (20 and 14% of G₀W₀'s gap). DD-PBE0's and HISS's differed from the RPA's by 2 and 4% of it (root mean squares), though their gaps are 19 and 23% wider. None of those was a one-electron level, or that of a hydroxyl's own search. Shallow forms may ionise in a larger cell. Nothing that this method gives for defects in this film has been checked against measurements. Against six measured amorphous oxides with Sn or Mg, HSE06's gaps were on average 31% too narrow, and HISS's and DD-PBE0's 12 and 15% off (root mean squares). What follows is of the same method in oxides of In, Ga and Zn alone. We found no measured thermodynamic level or formation energy of this defect in an amorphous film, so those and their trends with composition are unchecked. r²SCAN and HSE06 make H a shallow donor in crystalline ZnO, In₂O₃ and β-Ga₂O₃, as H or muonium is observed to be, while DD-PBE0 and HISS put its (+1/−1) level 0.3 eV under β-Ga₂O₃'s conduction edge. In dense amorphous InGaZnO₄ each method makes the lowest H⁺ stabler than the lowest H⁻ up to the conduction edge, in all eight cells, and in HSE06 no neutral atom was stable at any of 58 sites, as measured carriers and muons imply. A hydroxyl beside two trapped electrons, which was searched after that check, is stabler than the cell's lowest H⁺ at the edge in one of them in DD-PBE0 and HISS, and in none in r²SCAN or HSE06. With no bar set, H⁻'s filled level there (at the 50 or so sites where it stood out from the valence band) was on average 27% shallower in HSE06 than a measured state that grows with H but may be OH's, and 3 to 6% deeper in HISS and DD-PBE0. Five of hydrogen's harmonic wavenumbers in crystalline ZnO and In₂O₃ were 5.3% from measured ones in r²SCAN (root mean square, with the stretches' anharmonicity taken out), which just misses our bar of 5%. HSE06's gap of amorphous InGaZnO₄ is 21% under measured ones, and DD-PBE0's and HISS's are 8 to 9% over."], "members": [{"member": "cell 1, site 101", "r²SCAN": 0.52, "HSE06": 0.35, "DD-PBE0": 0.05, "HISS": 0.04, "HSE06, relaxed": 0.3}, {"member": "cell 1, site 82", "r²SCAN": 1.17, "HSE06": 0.91, "DD-PBE0": 0.62, "HISS": 0.57, "HSE06, relaxed": 0.87}, {"member": "cell 2, site 112", "r²SCAN": 0.87, "HSE06": 0.68, "DD-PBE0": 0.39, "HISS": 0.39, "HSE06, relaxed": 0.66}, {"member": "cell 2, site 81", "r²SCAN": 0.53, "DD-PBE0": 0.16, "HSE06, relaxed": 0.44}, {"member": "cell 3, site 141", "r²SCAN": 1.18, "HSE06": 1.12, "DD-PBE0": 0.81, "HISS": 0.83, "HSE06, relaxed": 1.08}, {"member": "cell 3, site 87", "r²SCAN": 0.95, "DD-PBE0": 0.49, "HSE06, relaxed": 0.75}, {"member": "cell 4, site 125", "note": "Its trapped form is shallow in r²SCAN.", "r²SCAN": 0.89, "HSE06": 0.63, "DD-PBE0": 0.34, "HISS": 0.27, "HSE06, relaxed": 0.58}, {"member": "cell 4, site 95", "note": "Its trapped form is shallow in r²SCAN.", "r²SCAN": 0.99, "HSE06": 0.85, "DD-PBE0": 0.55, "HISS": 0.63}, {"member": "cell 5, site 134", "r²SCAN": 0.99, "HSE06": 0.84, "DD-PBE0": 0.55}, {"member": "cell 5, site 82", "note": "Its trapped form is shallow in r²SCAN.", "r²SCAN": 1.11, "HSE06": 0.93, "DD-PBE0": 0.64, "HSE06, relaxed": 0.89}, {"member": "cell 6, site 109", "r²SCAN": 0.9, "HISS": 0.4, "HSE06, relaxed": 0.74}, {"member": "cell 6, site 117", "HSE06": 0.64, "DD-PBE0": 0.34, "HISS": 0.41, "HSE06, relaxed": 0.6}]}, {"quantity": "the level (+1/−1) from the conduction edge once each charge has made the most downhill of its lowest few hops, if any, in eV", "methods_and_checks": ["Plane-wave PAW DFT, in periodic amorphous cells of 52 to 72 metal atoms that a learned potential quenched and r²SCAN relaxed. r²SCAN found the structures, and the hybrids are single points there. DD-PBE0 has 1/ε∞ of exact exchange, and HISS is a double range-separated hybrid. \"HSE06, relaxed\" is no single point, but has each structure converged again in HSE06. At each charge DFT relaxed starting structures about the site, and for a full shell that stayed there a learned potential proposed more. The lowest form at the site was taken, which needn't be the lowest in the cell. Where hops were searched, it then settled, step by step, into any lower minimum that it reaches with its electrons kept, either over less than 0.2 eV or, if that minimum is no hop away, by a way no higher than its lowest hop. Values are for the settled form unless they say otherwise. H was searched throughout one sphere, of radius 3.5 Å about an O, so its forms lie at different places. At +1 it's a hydroxyl. At −1 it was searched as H⁻ on metal, and separately as a hydroxyl beside two electrons that metals trap within 4.2 Å of the H, and a level takes the lower of those in each method unless it says otherwise. That second search mostly began by drawing two metals together as the O between them made way, or by making room for a lone pair on any Sn, Sb or Ge. It had no learned potential, hops or settling, so how fast its form arises is unknown, and charge 0 wasn't started from it. A formation energy has the Fermi level at the conduction edge, counts O from ½O₂ and H from ½H₂ at rest, and has Kumagai and Oba's correction for a charge's images. A level (q/q′) is the Fermi level at which those charges tie. Levels are counted from the same method's conduction edge in the perfect cell, with its atoms at rest, so a negative one is in the gap and a positive one in the band. A site that has no such form, as one that traps nothing, has no value. A random sample of defects was repeated, across some tens of amorphous oxides of In or Sn with various other cations. From each method's conduction edge, 136 levels lay on average 0.53 eV higher in r²SCAN than in the RPA with G₀W₀'s edge, and 0.38 higher in HSE06 (20 and 14% of G₀W₀'s gap). DD-PBE0's and HISS's differed from the RPA's by 2 and 4% of it (root mean squares), though their gaps are 19 and 23% wider. None of those was a one-electron level, or that of a hydroxyl's own search. Shallow forms may ionise in a larger cell. Nothing that this method gives for defects in this film has been checked against measurements. Against six measured amorphous oxides with Sn or Mg, HSE06's gaps were on average 31% too narrow, and HISS's and DD-PBE0's 12 and 15% off (root mean squares). What follows is of the same method in oxides of In, Ga and Zn alone. We found no measured thermodynamic level or formation energy of this defect in an amorphous film, so those and their trends with composition are unchecked. r²SCAN and HSE06 make H a shallow donor in crystalline ZnO, In₂O₃ and β-Ga₂O₃, as H or muonium is observed to be, while DD-PBE0 and HISS put its (+1/−1) level 0.3 eV under β-Ga₂O₃'s conduction edge. In dense amorphous InGaZnO₄ each method makes the lowest H⁺ stabler than the lowest H⁻ up to the conduction edge, in all eight cells, and in HSE06 no neutral atom was stable at any of 58 sites, as measured carriers and muons imply. A hydroxyl beside two trapped electrons, which was searched after that check, is stabler than the cell's lowest H⁺ at the edge in one of them in DD-PBE0 and HISS, and in none in r²SCAN or HSE06. With no bar set, H⁻'s filled level there (at the 50 or so sites where it stood out from the valence band) was on average 27% shallower in HSE06 than a measured state that grows with H but may be OH's, and 3 to 6% deeper in HISS and DD-PBE0. Five of hydrogen's harmonic wavenumbers in crystalline ZnO and In₂O₃ were 5.3% from measured ones in r²SCAN (root mean square, with the stretches' anharmonicity taken out), which just misses our bar of 5%. HSE06's gap of amorphous InGaZnO₄ is 21% under measured ones, and DD-PBE0's and HISS's are 8 to 9% over."], "members": [{"member": "cell 1, site 101", "r²SCAN": 0.52, "HSE06": 0.35, "DD-PBE0": 0.05, "HISS": 0.04, "HSE06, relaxed": 0.3}, {"member": "cell 1, site 82", "r²SCAN": 1.33, "HSE06": 1.07, "HISS": 0.73, "HSE06, relaxed": 1.02}, {"member": "cell 2, site 112", "r²SCAN": 0.87, "HSE06": 0.68, "DD-PBE0": 0.39, "HISS": 0.39, "HSE06, relaxed": 0.66}, {"member": "cell 2, site 81", "r²SCAN": 0.53, "DD-PBE0": 0.16, "HSE06, relaxed": 0.44}, {"member": "cell 3, site 141", "r²SCAN": 1.18, "HSE06": 1.12, "DD-PBE0": 0.81, "HISS": 0.83, "HSE06, relaxed": 1.08}, {"member": "cell 3, site 87", "r²SCAN": 0.95, "DD-PBE0": 0.49, "HSE06, relaxed": 0.75}, {"member": "cell 4, site 125", "note": "Its trapped form is shallow in r²SCAN.", "r²SCAN": 0.89, "HSE06": 0.63, "DD-PBE0": 0.34, "HISS": 0.27, "HSE06, relaxed": 0.58}, {"member": "cell 4, site 95", "note": "Its trapped form is shallow in r²SCAN.", "r²SCAN": 0.99, "HSE06": 0.85, "DD-PBE0": 0.55, "HISS": 0.63}, {"member": "cell 5, site 134", "r²SCAN": 0.99, "HSE06": 0.84, "DD-PBE0": 0.55}, {"member": "cell 5, site 82", "note": "Its trapped form is shallow in r²SCAN.", "r²SCAN": 1.11, "HSE06": 0.93, "DD-PBE0": 0.64, "HSE06, relaxed": 0.89}, {"member": "cell 6, site 109", "r²SCAN": 0.9, "HISS": 0.4, "HSE06, relaxed": 0.74}, {"member": "cell 6, site 117", "HSE06": 0.64, "DD-PBE0": 0.34, "HISS": 0.41, "HSE06, relaxed": 0.6}]}, {"quantity": "the formation energy at charge +1, in eV"}, {"quantity": "the formation energy at charge −1, in eV"}, {"quantity": "the level (+1/−1) from the conduction edge with H⁻ alone at −1, in eV", "methods_and_checks": ["Plane-wave PAW DFT, in periodic amorphous cells of 52 to 72 metal atoms that a learned potential quenched and r²SCAN relaxed. r²SCAN found the structures, and the hybrids are single points there. DD-PBE0 has 1/ε∞ of exact exchange, and HISS is a double range-separated hybrid. \"HSE06, relaxed\" is no single point, but has each structure converged again in HSE06. At each charge DFT relaxed starting structures about the site, and for a full shell that stayed there a learned potential proposed more. The lowest form at the site was taken, which needn't be the lowest in the cell. Where hops were searched, it then settled, step by step, into any lower minimum that it reaches with its electrons kept, either over less than 0.2 eV or, if that minimum is no hop away, by a way no higher than its lowest hop. Values are for the settled form unless they say otherwise. H was searched throughout one sphere, of radius 3.5 Å about an O, so its forms lie at different places. At +1 it's a hydroxyl. At −1 it was searched as H⁻ on metal, and separately as a hydroxyl beside two electrons that metals trap within 4.2 Å of the H, and a level takes the lower of those in each method unless it says otherwise. That second search mostly began by drawing two metals together as the O between them made way, or by making room for a lone pair on any Sn, Sb or Ge. It had no learned potential, hops or settling, so how fast its form arises is unknown, and charge 0 wasn't started from it. A formation energy has the Fermi level at the conduction edge, counts O from ½O₂ and H from ½H₂ at rest, and has Kumagai and Oba's correction for a charge's images. A level (q/q′) is the Fermi level at which those charges tie. Levels are counted from the same method's conduction edge in the perfect cell, with its atoms at rest, so a negative one is in the gap and a positive one in the band. A site that has no such form, as one that traps nothing, has no value. A random sample of defects was repeated, across some tens of amorphous oxides of In or Sn with various other cations. From each method's conduction edge, 136 levels lay on average 0.53 eV higher in r²SCAN than in the RPA with G₀W₀'s edge, and 0.38 higher in HSE06 (20 and 14% of G₀W₀'s gap). DD-PBE0's and HISS's differed from the RPA's by 2 and 4% of it (root mean squares), though their gaps are 19 and 23% wider. None of those was a one-electron level, or that of a hydroxyl's own search. Shallow forms may ionise in a larger cell. Nothing that this method gives for defects in this film has been checked against measurements. Against six measured amorphous oxides with Sn or Mg, HSE06's gaps were on average 31% too narrow, and HISS's and DD-PBE0's 12 and 15% off (root mean squares). What follows is of the same method in oxides of In, Ga and Zn alone. We found no measured thermodynamic level or formation energy of this defect in an amorphous film, so those and their trends with composition are unchecked. r²SCAN and HSE06 make H a shallow donor in crystalline ZnO, In₂O₃ and β-Ga₂O₃, as H or muonium is observed to be, while DD-PBE0 and HISS put its (+1/−1) level 0.3 eV under β-Ga₂O₃'s conduction edge. In dense amorphous InGaZnO₄ each method makes the lowest H⁺ stabler than the lowest H⁻ up to the conduction edge, in all eight cells, and in HSE06 no neutral atom was stable at any of 58 sites, as measured carriers and muons imply. A hydroxyl beside two trapped electrons, which was searched after that check, is stabler than the cell's lowest H⁺ at the edge in one of them in DD-PBE0 and HISS, and in none in r²SCAN or HSE06. With no bar set, H⁻'s filled level there (at the 50 or so sites where it stood out from the valence band) was on average 27% shallower in HSE06 than a measured state that grows with H but may be OH's, and 3 to 6% deeper in HISS and DD-PBE0. Five of hydrogen's harmonic wavenumbers in crystalline ZnO and In₂O₃ were 5.3% from measured ones in r²SCAN (root mean square, with the stretches' anharmonicity taken out), which just misses our bar of 5%. HSE06's gap of amorphous InGaZnO₄ is 21% under measured ones, and DD-PBE0's and HISS's are 8 to 9% over."], "members": [{"member": "cell 1, site 101", "r²SCAN": 0.93, "HSE06": 0.83, "DD-PBE0": 0.53, "HISS": 0.49}, {"member": "cell 1, site 82", "r²SCAN": 1.28, "HSE06": 1.21, "DD-PBE0": 0.91, "HISS": 0.91, "HSE06, relaxed": 1.17}, {"member": "cell 2, site 112", "r²SCAN": 1.17, "HSE06": 1.07, "HISS": 0.72, "HSE06, relaxed": 1.05}, {"member": "cell 2, site 81", "r²SCAN": 0.92, "DD-PBE0": 0.49, "HISS": 0.42}, {"member": "cell 3, site 141", "r²SCAN": 1.18, "HSE06": 1.12, "DD-PBE0": 0.81, "HISS": 0.83, "HSE06, relaxed": 1.08}, {"member": "cell 3, site 87", "r²SCAN": 1.2, "HSE06": 1.13, "DD-PBE0": 0.83, "HISS": 0.82, "HSE06, relaxed": 1.1}, {"member": "cell 4, site 125", "r²SCAN": 0.92, "HSE06": 0.82, "DD-PBE0": 0.52, "HISS": 0.49}, {"member": "cell 4, site 95", "r²SCAN": 1.12, "HSE06": 1.04, "DD-PBE0": 0.75, "HSE06, relaxed": 0.99}, {"member": "cell 5, site 134", "r²SCAN": 1.22, "HSE06": 1.13, "DD-PBE0": 0.83, "HISS": 0.84, "HSE06, relaxed": 1.09}, {"member": "cell 5, site 82", "r²SCAN": 1.33, "HSE06": 1.21, "DD-PBE0": 0.91, "HISS": 0.87, "HSE06, relaxed": 1.18}, {"member": "cell 6, site 109", "r²SCAN": 0.9, "HISS": 0.4, "HSE06, relaxed": 0.74}, {"member": "cell 6, site 117", "r²SCAN": 1.01, "HSE06": 0.94, "DD-PBE0": 0.64, "HISS": 0.63, "HSE06, relaxed": 0.91}]}, {"quantity": "the formation energy at charge −1 with H⁻ alone, in eV"}, {"quantity": "the energy at charge −1 of the hydroxyl beside trapped electrons, over H⁻'s, in eV"}, {"quantity": "the barrier of the lowest hop found at charge +1 (the proton moves to another O), in eV"}, {"quantity": "the barrier of the lowest hop found at charge −1 (from H on metal to a hydroxyl), in eV"}, {"quantity": "the barrier of the lowest hop found at charge −1 (H moves among the metals), in eV"}]}